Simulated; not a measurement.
{"formula": "Na3Sr2UTe6", "space_group": "C2/m", "property": "effective masses", "method": {"name": "r²SCAN+rVV10 without spin–orbit coupling or phonons, as the bare bands' conductivity masses, averaged over each edge's carriers at 300 K", "program": "The DFT code and BoltzTraP2 26.3.1"}, "notes": ["A carrier's mass is the harmonic mean over directions.", "The distance to the next band is the least at one k-point, among the states within 0.1 eV of the edge.", "The moments are held in their order, which a real crystal may have lost at 300 K. Another order, even of nearly the same energy, can halve or double a heavy mass.", "In reality an actinide's 5f bands are much changed by spin–orbit coupling and by correlation, which are left out, so the figures for any edge that is made of them are only a rough guide.", "The remaining notes are on the crystal's structure and ground state.", "A partly filled 5f shell has several states in r²SCAN, and a calculation can end in one that is up to 0.1 eV per atom above the lowest, with another gap and another ranking of the magnetic orders.", "The ground state's moments on uranium are the spins alone, without the orbital moments that spin–orbit coupling brings. The real moments on uranium, and their order, may be quite different, or they may vanish.", "With moments on an open 5f shell, the gap in r²SCAN+rVV10 was typically one to two thirds of HSE06's in our tests, both without spin–orbit coupling, which may narrow them.", "r²SCAN+rVV10 can choose the wrong magnetic order, or give one to a crystal that really has none."], "caution": "Some of these results are doubtful; see the notes after them.", "structure": {"cell": {"a": 7.961, "b": 13.781, "c": 7.81, "beta": 110.04}, "sites": [["Na", "2a", 0, 0, 0], ["Na", "4g", 0, 0.3285, 0], ["Sr", "4h", 0, 0.1665, 0.5], ["U", "2d", 0, 0.5, 0.5], ["Te", "4i", 0.2754, 0, 0.7402], ["Te", "8j", 0.2351, 0.3461, 0.7441]], "relaxed_in": "r²SCAN+rVV10", "starting_structure": "a calculated one from the Alexandria database"}, "values": {"electron_mass_mₑ": 4.1, "electron_masses_by_direction_mₑ": {"along b": 3.3, "at 7° from the normal to the bc plane": 3.9, "at 7° from c": 5.5}, "electron_density_of_states_mass_mₑ": 6.9, "effective_density_of_conduction_states_at_300_K_per_cm3": 4.5e+20, "distance_to_the_next_conduction_band_of_its_spin_eV": 0.0, "hole_mass_mₑ": 1.9, "hole_masses_by_direction_mₑ": {"at 4° from [101]": 1.4, "along b": 2.0, "at 5° from [10−1]": 2.5}, "hole_density_of_states_mass_mₑ": 4.4, "effective_density_of_valence_states_at_300_K_per_cm3": 2.3e+20, "distance_to_the_next_valence_band_of_its_spin_eV": 0.0}, "ground_state": {"method": "r²SCAN+rVV10", "program": "dft", "energy_above_hull_meV_per_atom": 16, "magnetic_order": "antiferromagnetic"}, "notes_on_the_results": {"notes": ["The magnetic cell is twice as large as the crystal's primitive cell. That folds the bands, so the next band can be the same one, brought from another wavevector."], "on_the_method": {"known_error": "We have no test on magnets or on bands as narrow as its electrons', whose masses depend strongly on the functional, and whose real carriers often hop as small polarons."}}, "run_times": {"this_property": ["r²SCAN+rVV10 single point with band energies, 6 runs (24 atoms, 48 k-points, spin-polarised): from 55 s (bands at 24 k-points) to 6.1 min (bands at 263 k-points) on 16 vCPUs (Intel Xeon), summing to 25 min.", "BoltzTraP2, band interpolation and Boltzmann transport (24 atoms, 26 bands, 525 irreducible k-points): 14 s on 4 vCPUs (AMD EPYC).", "Together these used 6.7 vCPU-hours."]}}